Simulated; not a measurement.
{"formula": "Cs2MgU2Se6", "space_group": "C2/m", "property": "orbital make-up of the electronic states", "method": {"name": "r²SCAN+rVV10, with Löwdin's projections of the states", "program": "our DFT code", "known_error": "In our tests on 61 crystals, our DFT code and VASP agreed within 0.05 eV on a centre and 1 point on a share nine times in ten, but another choice of orbitals often changes a share by 10 to 60% of itself, and typically moves a centre by 0.1 eV, or by 0.3 for an early metal's d and 0.7 for a metal's p."}, "notes": ["Our DFT code projects the states on free atoms' orbitals, made orthogonal by Löwdin's method, and our own script averages over energy, so counts and shares are approximate.", "A shell's centre is the mean energy of the middle 80% of its filled states, over all its element's atoms, and its marks are the means around their 10% and 90% points. Its count includes its share of the bonds, so a formally empty shell has one too.", "Energies are from the Fermi level, and states are counted down to −12 eV, or −17 for Cs 5p, U 6d and Se 4p. A shell may have gaps between its marks, so its centre is a mean and needn't be a level. Weight in a distant band can pull a mark far out, and the centre too.", "In reality the 5f states of U are much changed by spin–orbit coupling and by correlation, which are left out, so their figures are only a rough guide.", "Densities of states are of both spins, and are converged to about 5%, except beside narrow peaks and in dips. Those at the Fermi level are averaged over about 0.1 eV, so beside a steep edge they take in its tail.", "The empty d shell of Cs isn't projected on, though those of Ca, Sr and Ba are. So the other atoms' figures take in part of that weight, and can read up to about a fifth higher than they would beside one of those three.", "The rest of the states lies in shells that aren't named, such as most elements' outer s, or in no orbital, as between the atoms. Most metals' empty p shells aren't projected on, so their neighbours' counts and shares take in part of that weight.", "The d shell of U is wide enough to take in part of the neighbours' states, so its weight in the filled states and at the Fermi level can be too high.", "These states are calculated without spin–orbit coupling, which would split Cs 5p and Se 4p.", "The remaining notes are on the crystal's structure and ground state.", "A partly filled 5f shell has several states in r²SCAN, and a calculation can end in one that is up to 0.1 eV per atom above the lowest, with another gap and another ranking of the magnetic orders.", "The ground state's moments on uranium are the spins alone, without the orbital moments that spin–orbit coupling brings. The real moments on uranium, and their order, may be quite different, or they may vanish.", "r²SCAN puts the filled 5f levels of uranium too high and the empty ones too low, which can close a gap, and then makes its magnetic order unreliable.", "The ground state's two gaps alone don't show whether spin–orbit coupling has inverted the bands.", "r²SCAN+rVV10 can give a metal moments that are too large, or that the real one lacks, and can choose the wrong order."], "caution": "The crystal's structure or ground state is in some doubt; see the notes after the results.", "structure": {"cell": {"a": 7.128, "b": 12.305, "c": 8.808, "beta": 105.49}, "sites": [["Cs", "4g", 0, 0.1651, 0], ["Mg", "2c", 0, 0, 0.5], ["U", "4h", 0, 0.3335, 0.5], ["Se", "4i", 0.2712, 0, 0.3199], ["Se", "8j", 0.2266, 0.1661, 0.6825]], "relaxed_in": "r²SCAN+rVV10", "starting_structure": "a calculated one from the Alexandria database"}, "values": {"filled_shells": {"Cs 5p": {"electrons_per_atom": 6.0, "centre_eV": -9.4, "lower_mark_eV": -9.8, "upper_mark_eV": -9.2}, "U 6d": {"electrons_per_atom": 2.4, "centre_eV": null, "lower_mark_eV": null, "upper_mark_eV": -2.2}, "U 5f": {"electrons_per_atom": 2.9, "centre_eV": -1.06, "lower_mark_eV": -2.5, "upper_mark_eV": -0.2}, "Se 4p": {"electrons_per_atom": 4.7, "centre_eV": -2.75, "lower_mark_eV": -4.0, "upper_mark_eV": -1.8}}, "states_at_the_fermi_level_per_eV_per_atom": 0.23, "mean_states_per_eV_per_atom_in_ranges_from_the_fermi_level": {"−1.5 to 0 eV": 0.24, "−0.3 to 0 eV": 0.23, "0 to 0.3 eV": 0.24, "0 to 1.5 eV": 0.71}, "shares_at_the_fermi_level_percent": {"U 5f": 82, "Se 4p": 11, "U 6d": 4, "the rest": 3}, "states_at_the_fermi_level_per_eV_per_atom_of_its_element": {"U 6d": 0.056, "U 5f": 1.04, "Se 4p": 0.047}}, "ground_state": {"method": "r²SCAN+rVV10", "program": "our DFT code", "energy_above_hull_meV_per_atom": 18, "magnetic_order": "ferromagnetic", "kind_of_order_is_decided_in_this_method": false}, "notes_on_the_results": {"notes": ["Part of U 6d lies far down, among the s bands, which pull its lower mark down to −12.9 eV, and can pull its centre too, which comes out at −4.57 eV, so neither is given as a value.", "Within 1.5 eV of the Fermi level the density of states, per eV and atom and averaged over about 0.1 eV, is highest (2.69) at the upper end of that range. Unaveraged, it is under 0.002, as in a gap or a very light band, from about −1.53 to −0.88 eV.", "The remaining notes are on the crystal's structure and ground state.", "The magnetic order is undecided, since the lowest states are too close to rank with confidence."]}, "run_times": {"this_property": ["Our DFT code, r²SCAN+rVV10 single point with density of states (11 atoms, 180 k-points, 968-point k-mesh for the density of states, spin-polarised): 4.1 min on 16 vCPUs (Intel Xeon)."]}}